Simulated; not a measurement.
{"formula": "LiCrV2O7", "space_group": "C2", "property": "band gap", "method": {"name": "HSE06, without phonons or spin–orbit coupling", "program": "dft", "known_error": "In our tests on 44 magnetic insulators of 3d metals, HSE06 missed the measured gap, mostly an edge of absorption, by 0.7 eV on average, and was usually too wide."}, "notes": ["Excitations within a partly filled d shell can absorb light far below this gap.", "Coordinates of k are in the reciprocal axes of the conventional cell.", "The remaining notes are on the crystal's structure and ground state.", "r²SCAN+U can choose the wrong magnetic order, or give one to a crystal that really has none."], "caution": "The crystal's structure or ground state is in some doubt; see the notes after the results.", "structure": {"cell": {"a": 6.917, "b": 8.048, "c": 4.798, "beta": 104.94}, "sites": [["Li", "2a", 0, 0, 0], ["Cr", "2a", 0, 0.3684, 0], ["V", "4c", 0.2089, 0.7234, 0.4111], ["O", "2b", 0, 0.8172, 0.5], ["O", "4c", 0.1094, 0.191, 0.275], ["O", "4c", 0.1383, 0.5378, 0.2674], ["O", "4c", 0.2382, 0.354, 0.8401]], "relaxed_in": "r²SCAN+U (U = 1 eV on Cr and 1 eV on V)", "starting_structure": "a calculated one from the Open Quantum Materials Database"}, "values": {"band_gap_eV": 3.18, "gap_type": "direct", "valence_top_at": "zone-boundary point k = (1, 0, −0.5)", "conduction_bottom_at": "zone-boundary point k = (1, 0, −0.5)", "least_direct_gap_eV": 3.18, "sizes_of_the_largest_moments_within_atomic_spheres_μB": {"Cr": 2.4}}, "ground_state": {"method": "r²SCAN+U", "program": "dft", "energy_above_hull_meV_per_atom": 0, "band_gap_eV": 1.9, "magnetic_order": "ferromagnetic", "kind_of_order_is_decided_in_this_method": false}, "notes_on_the_results": {"notes": ["Both edges belong to the majority spin.", "The remaining notes are on the crystal's structure and ground state.", "The magnetic order is undecided, since the lowest states are too close to rank with confidence.", "The gap depends on the order: in r²SCAN+U and on the same k-points, another state, with opposed spins and no net moment, has a gap that is 0.38 eV wider."]}, "run_times": {"this_property": ["HSE06 single point with band energies (11 atoms, 60 k-points, bands at 8 k-points, spin-polarised): 33 s on 16 vCPUs (Intel Xeon)."]}}